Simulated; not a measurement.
{"material": "amorphous Si₀.₆La₀.₄O₁.₈ on 4H-SiC", "family": "amorphous insulators on GaN and silicon carbide", "design": {"channel": "4H-SiC", "host": "Si", "guest": "La", "share": 0.4, "nitrogen": 0}, "what": "one periodic stack of amorphous Si₀.₆La₀.₄O₁.₈ and 4H-SiC(0001), with two interfaces", "formula": "La14C120H24O75Si141", "method": "Quenched from the melt with the learned potential PET-MAD, and partly relaxed in r²SCAN with the channel's inner planes held. The barriers use this stack's line-up, HSE06 edges for the channel, and dielectric-dependent PBE0 edges for the vibrating glass. The channel is two mirrored halves, whose backs are capped with hydrogen and face each other across a gap.", "check_against_measurements": {"summary": "Barriers for holes were compared with 18 photoemission values from three groups, mostly of simple oxides on GaN. A change of insulator within one group's values was 0.63 eV off, against 1.03 eV for predicting no change, but among the metal oxides alone it was hardly better than predicting no change. Barriers for electrons failed the same check (1.6 eV off, no better than no change), and oxynitrides, the interface's own dipole and the other properties are unchecked.", "properties": {"barrier for holes": {"bar": "missed, with an error in a change of 0.63 eV, where 0.5 was allowed and predicting no change gives 1.03", "least_change_taken_as_resolved": "0.65 eV"}}, "failed": {"barrier for electrons": "an error in a change of 1.63 eV, against a bar of 0.50 and 1.60 for predicting no change"}}, "known_limit": "Against 12 measured cases on GaN and SiC, ten of this method's conduction edges were within about 0.8 eV, as often high as low. MgO's was about 3 eV too low, and that of an oxide of Al and Ti 1.5 eV too high. So a change in the barrier for electrons between insulators was no better than predicting none.", "caveats": ["By our own rule, a cell is partly crystallised if its cations' strongest Bragg peak is over half a perfect crystal's. Glassy ones have 0.15 to 0.4 of it, and some lie between.", "The hybrid's gaps of these glasses can miss those of real films by about 2 eV either way. Silica's is 9.9 eV against a measured 8.9 (Afanas'ev and Stesmans, 2000), and MgO's barriers on GaN are 2.3 eV for holes and 0.1 for electrons, against a measured 1.2 and 2.8 (Supardan and colleagues, 2019)."], "against_photoemission": "This very pair wasn't compared. In the check's SiO₂ on 4H-SiC, the insulator's conduction edge over the channel's valence edge is 0.13 eV above one group's measured value, and the barrier for holes is 0.88 eV above one group's measured value. This design may miss by another amount.", "quench_ps": 13.8, "partly_crystallised": false, "strongest_bragg_peak_of_the_cations": 0.2, "barriers_ev": {"electrons": 1.813, "holes": 2.403}, "r2scan_gap_at_one_k_point_ev": 2.83, "largest_force_left_ev_angstrom": 0.046, "structure_from_learned_potential": {"lattice_angstrom": [[9.228, 5.328, 0.0], [-9.228, 5.328, 0.0], [0.0, 0.0, 45.062]], "sites_fractional": [["Si", 0.0059, 0.5048, 0.6086], ["Si", 0.1661, 0.8372, 0.6089], ["Si", 0.0039, 0.015, 0.6072], ["Si", 0.1708, 0.3413, 0.6081], ["Si", 0.3347, 0.6709, 0.6073], ["Si", 0.3331, 0.1702, 0.6085], ["Si", 0.5031, 0.5044, 0.6071], ["Si", 0.6666, 0.8371, 0.6057], ["Si", 0.4979, 0.003, 0.6106], ["Si", 0.6684, 0.3391, 0.6109], ["Si", 0.8349, 0.6755, 0.6084], ["Si", 0.8311, 0.1665, 0.6072], ["C", 0.1677, 0.6705, 0.594], ["C", 0.3338, 0.003, 0.595], ["C", 0.1706, 0.1757, 0.5936], ["C", 0.3366, 0.5047, 0.5938], ["C", 0.4999, 0.8386, 0.5946], ["C", 0.5025, 0.3369, 0.595], ["C", 0.6681, 0.6699, 0.5929], ["C", 0.8335, 0.0031, 0.593], ["C", 0.6653, 0.1703, 0.5958], ["C", 0.8374, 0.5064, 0.5965], ["C", 0.0007, 0.8421, 0.5951], ["C", 0.0005, 0.3358, 0.5945], ["Si", 0.1666, 0.6672, 0.5522], ["Si", 0.3337, 0.0004, 0.5528], ["Si", 0.1676, 0.1684, 0.552], ["Si", 0.3338, 0.5004, 0.552], ["Si", 0.4994, 0.8346, 0.5523], ["Si", 0.5006, 0.3337, 0.5527], ["Si", 0.667, 0.6668, 0.5516], ["Si", 0.8335, 0.0004, 0.5516], ["Si", 0.6656, 0.1672, 0.553], ["Si", 0.834, 0.501, 0.5531], ["Si", 0.9999, 0.8349, 0.5526], ["Si", 0.0001, 0.3338, 0.5523], ["C", 0.1667, 0.5, 0.5384], ["C", 0.3333, 0.8333, 0.5384], ["C", 0.1667, 1.0, 0.5384], ["C", 0.3333, 0.3333, 0.5384], ["C", 0.5, 0.6667, 0.5384], ["C", 0.5, 0.1667, 0.5384], ["C", 0.6667, 0.5, 0.5384], ["C", 0.8333, 0.8333, 0.5384], ["C", 0.6667, 1.0, 0.5384], ["C", 0.8333, 0.3333, 0.5384], ["C", 0.0, 0.6667, 0.5384], ["C", 0.0, 0.1667, 0.5384], ["Si", 0.1667, 0.5, 0.4964], ["Si", 0.3333, 0.8333, 0.4964], ["Si", 0.1667, 1.0, 0.4964], ["Si", 0.3333, 0.3333, 0.4964], ["Si", 0.5, 0.6667, 0.4964], ["Si", 0.5, 0.1667, 0.4964], ["Si", 0.6667, 0.5, 0.4964], ["Si", 0.8333, 0.8333, 0.4964], ["Si", 0.6667, 1.0, 0.4964], ["Si", 0.8333, 0.3333, 0.4964], ["Si", 0.0, 0.6667, 0.4964], ["Si", 0.0, 0.1667, 0.4964], ["C", 0.1667, 0.6667, 0.4824], ["C", 0.3333, 0.0, 0.4824], ["C", 0.1667, 0.1667, 0.4824], ["C", 0.3333, 0.5, 0.4824], ["C", 0.5, 0.8333, 0.4824], ["C", 0.5, 0.3333, 0.4824], ["C", 0.6667, 0.6667, 0.4824], ["C", 0.8333, 0.0, 0.4824], ["C", 0.6667, 0.1667, 0.4824], ["C", 0.8333, 0.5, 0.4824], ["C", 0.0, 0.8333, 0.4824], ["C", 0.0, 0.3333, 0.4824], ["Si", 0.1667, 0.6667, 0.4405], ["Si", 0.3333, 0.0, 0.4405], ["Si", 0.1667, 0.1667, 0.4405], ["Si", 0.3333, 0.5, 0.4405], ["Si", 0.5, 0.8333, 0.4405], ["Si", 0.5, 0.3333, 0.4405], ["Si", 0.6667, 0.6667, 0.4405], ["Si", 0.8333, 0.0, 0.4405], ["Si", 0.6667, 0.1667, 0.4405], ["Si", 0.8333, 0.5, 0.4405], ["Si", 0.0, 0.8333, 0.4405], ["Si", 0.0, 0.3333, 0.4405], ["C", 1.0, 0.5, 0.4267], ["C", 0.1667, 0.8333, 0.4267], ["C", 0.0, 0.0, 0.4267], ["C", 0.1667, 0.3333, 0.4267], ["C", 0.3333, 0.6667, 0.4267], ["C", 0.3333, 0.1667, 0.4267], ["C", 0.5, 0.5, 0.4267], ["C", 0.6667, 0.8333, 0.4267], ["C", 0.5, 1.0, 0.4267], ["C", 0.6667, 0.3333, 0.4267], ["C", 0.8333, 0.6667, 0.4267], ["C", 0.8333, 0.1667, 0.4267], ["Si", 1.0, 0.5, 0.3846], ["Si", 0.1667, 0.8333, 0.3846], ["Si", 0.0, 0.0, 0.3846], ["Si", 0.1667, 0.3333, 0.3846], ["Si", 0.3333, 0.6667, 0.3846], ["Si", 0.3333, 0.1667, 0.3846], ["Si", 0.5, 0.5, 0.3846], ["Si", 0.6667, 0.8333, 0.3846], ["Si", 0.5, 1.0, 0.3846], ["Si", 0.6667, 0.3333, 0.3846], ["Si", 0.8333, 0.6667, 0.3846], ["Si", 0.8333, 0.1667, 0.3846], ["C", 0.1667, 0.6667, 0.3706], ["C", 0.3333, 0.0, 0.3706], ["C", 0.1667, 0.1667, 0.3706], ["C", 0.3333, 0.5, 0.3706], ["C", 0.5, 0.8333, 0.3706], ["C", 0.5, 0.3333, 0.3706], ["C", 0.6667, 0.6667, 0.3706], ["C", 0.8333, 0.0, 0.3706], ["C", 0.6667, 0.1667, 0.3706], ["C", 0.8333, 0.5, 0.3706], ["C", 0.0, 0.8333, 0.3706], ["C", 0.0, 0.3333, 0.3706], ["H", 0.1667, 0.6667, 0.3469], ["H", 0.3333, 0.0, 0.3469], ["H", 0.1667, 0.1667, 0.3469], ["H", 0.3333, 0.5, 0.3469], ["H", 0.5, 0.8333, 0.3469], ["H", 0.5, 0.3333, 0.3469], ["H", 0.6667, 0.6667, 0.3469], ["H", 0.8333, 0.0, 0.3469], ["H", 0.6667, 0.1667, 0.3469], ["H", 0.8333, 0.5, 0.3469], ["H", 0.0, 0.8333, 0.3469], ["H", 0.0, 0.3333, 0.3469], ["Si", 0.9944, 0.4963, 0.0015], ["Si", 0.1614, 0.8284, 0.0001], ["Si", 0.0024, 0.0011, 0.0002], ["Si", 0.161, 0.3341, 0.0016], ["Si", 0.3333, 0.6663, 0.0002], ["Si", 0.3315, 0.1659, 0.0002], ["Si", 0.5006, 0.4978, 0.9982], ["Si", 0.6708, 0.8304, 0.9997], ["Si", 0.4977, 0.9941, 0.9996], ["Si", 0.6649, 0.3305, 0.9993], ["Si", 0.832, 0.6635, 0.9999], ["Si", 0.8304, 0.1633, 0.0031], ["C", 0.165, 0.6638, 0.0136], ["C", 0.3312, 0.9969, 0.0129], ["C", 0.1663, 0.1688, 0.0142], ["C", 0.3324, 0.4991, 0.0128], ["C", 0.5013, 0.8306, 0.0136], ["C", 0.4982, 0.3313, 0.0134], ["C", 0.6649, 0.6633, 0.0138], ["C", 0.8342, 0.9974, 0.0141], ["C", 0.6616, 0.1616, 0.0138], ["C", 0.8308, 0.4972, 0.0147], ["C", 0.999, 0.8331, 0.0139], ["C", 0.9968, 0.3321, 0.0161], ["Si", 0.1663, 0.6662, 0.056], ["Si", 0.3332, 0.9997, 0.0556], ["Si", 0.1667, 0.1672, 0.0561], ["Si", 0.3336, 0.5, 0.0556], ["Si", 0.5005, 0.8328, 0.0558], ["Si", 0.4999, 0.3334, 0.0555], ["Si", 0.6661, 0.6658, 0.0556], ["Si", 0.8335, 0.999, 0.0561], ["Si", 0.6652, 0.1658, 0.0559], ["Si", 0.8326, 0.4994, 0.0561], ["Si", 0.9998, 0.8333, 0.0558], ["Si", 0.9996, 0.3334, 0.057], ["C", 0.1667, 0.5, 0.0697], ["C", 0.3333, 0.8333, 0.0697], ["C", 0.1667, 1.0, 0.0697], ["C", 0.3333, 0.3333, 0.0697], ["C", 0.5, 0.6667, 0.0697], ["C", 0.5, 0.1667, 0.0697], ["C", 0.6667, 0.5, 0.0697], ["C", 0.8333, 0.8333, 0.0697], ["C", 0.6667, 1.0, 0.0697], ["C", 0.8333, 0.3333, 0.0697], ["C", 0.0, 0.6667, 0.0697], ["C", 0.0, 0.1667, 0.0697], ["Si", 0.1667, 0.5, 0.1118], ["Si", 0.3333, 0.8333, 0.1118], ["Si", 0.1667, 1.0, 0.1118], ["Si", 0.3333, 0.3333, 0.1118], ["Si", 0.5, 0.6667, 0.1118], ["Si", 0.5, 0.1667, 0.1118], ["Si", 0.6667, 0.5, 0.1118], ["Si", 0.8333, 0.8333, 0.1118], ["Si", 0.6667, 1.0, 0.1118], ["Si", 0.8333, 0.3333, 0.1118], ["Si", 0.0, 0.6667, 0.1118], ["Si", 0.0, 0.1667, 0.1118], ["C", 0.1667, 0.6667, 0.1257], ["C", 0.3333, 0.0, 0.1257], ["C", 0.1667, 0.1667, 0.1257], ["C", 0.3333, 0.5, 0.1257], ["C", 0.5, 0.8333, 0.1257], ["C", 0.5, 0.3333, 0.1257], ["C", 0.6667, 0.6667, 0.1257], ["C", 0.8333, 0.0, 0.1257], ["C", 0.6667, 0.1667, 0.1257], ["C", 0.8333, 0.5, 0.1257], ["C", 0.0, 0.8333, 0.1257], ["C", 0.0, 0.3333, 0.1257], ["Si", 0.1667, 0.6667, 0.1676], ["Si", 0.3333, 0.0, 0.1676], ["Si", 0.1667, 0.1667, 0.1676], ["Si", 0.3333, 0.5, 0.1676], ["Si", 0.5, 0.8333, 0.1676], ["Si", 0.5, 0.3333, 0.1676], ["Si", 0.6667, 0.6667, 0.1676], ["Si", 0.8333, 0.0, 0.1676], ["Si", 0.6667, 0.1667, 0.1676], ["Si", 0.8333, 0.5, 0.1676], ["Si", 0.0, 0.8333, 0.1676], ["Si", 0.0, 0.3333, 0.1676], ["C", 1.0, 0.5, 0.1815], ["C", 0.1667, 0.8333, 0.1815], ["C", 0.0, 0.0, 0.1815], ["C", 0.1667, 0.3333, 0.1815], ["C", 0.3333, 0.6667, 0.1815], ["C", 0.3333, 0.1667, 0.1815], ["C", 0.5, 0.5, 0.1815], ["C", 0.6667, 0.8333, 0.1815], ["C", 0.5, 1.0, 0.1815], ["C", 0.6667, 0.3333, 0.1815], ["C", 0.8333, 0.6667, 0.1815], ["C", 0.8333, 0.1667, 0.1815], ["Si", 1.0, 0.5, 0.2235], ["Si", 0.1667, 0.8333, 0.2235], ["Si", 0.0, 0.0, 0.2235], ["Si", 0.1667, 0.3333, 0.2235], ["Si", 0.3333, 0.6667, 0.2235], ["Si", 0.3333, 0.1667, 0.2235], ["Si", 0.5, 0.5, 0.2235], ["Si", 0.6667, 0.8333, 0.2235], ["Si", 0.5, 1.0, 0.2235], ["Si", 0.6667, 0.3333, 0.2235], ["Si", 0.8333, 0.6667, 0.2235], ["Si", 0.8333, 0.1667, 0.2235], ["C", 0.1667, 0.6667, 0.2375], ["C", 0.3333, 0.0, 0.2375], ["C", 0.1667, 0.1667, 0.2375], ["C", 0.3333, 0.5, 0.2375], ["C", 0.5, 0.8333, 0.2375], ["C", 0.5, 0.3333, 0.2375], ["C", 0.6667, 0.6667, 0.2375], ["C", 0.8333, 0.0, 0.2375], ["C", 0.6667, 0.1667, 0.2375], ["C", 0.8333, 0.5, 0.2375], ["C", 0.0, 0.8333, 0.2375], ["C", 0.0, 0.3333, 0.2375], ["H", 0.1667, 0.6667, 0.2612], ["H", 0.3333, 0.0, 0.2612], ["H", 0.1667, 0.1667, 0.2612], ["H", 0.3333, 0.5, 0.2612], ["H", 0.5, 0.8333, 0.2612], ["H", 0.5, 0.3333, 0.2612], ["H", 0.6667, 0.6667, 0.2612], ["H", 0.8333, 0.0, 0.2612], ["H", 0.6667, 0.1667, 0.2612], ["H", 0.8333, 0.5, 0.2612], ["H", 0.0, 0.8333, 0.2612], ["H", 0.0, 0.3333, 0.2612], ["Si", 0.9761, 0.3232, 0.9526], ["O", 0.1995, 0.9845, 0.8015], ["O", 0.6725, 0.3484, 0.647], ["O", 0.816, 0.7331, 0.7357], ["Si", 0.2328, 0.4259, 0.844], ["O", 0.5251, 0.5274, 0.6442], ["O", 0.6299, 0.2097, 0.839], ["O", 0.623, 0.453, 0.8415], ["Si", 0.6987, 0.8438, 0.9273], ["Si", 0.1856, 0.515, 0.6601], ["Si", 0.8106, 0.1539, 0.9017], ["O", 0.8645, 0.9276, 0.8438], ["O", 0.3724, 0.9554, 0.7621], ["La", 0.8321, 0.8829, 0.785], ["La", 0.0077, 0.3294, 0.7815], ["O", 0.1828, 0.2116, 0.9194], ["O", 0.6625, 0.915, 0.7644], ["O", 0.6148, 0.949, 0.8489], ["Si", 0.6628, 0.6828, 0.656], ["O", 0.9948, 0.6717, 0.7059], ["O", 0.1924, 0.1819, 0.7055], ["O", 0.6873, 0.8374, 0.9637], ["O", 0.5174, 0.456, 0.8954], ["O", 0.6576, 0.1471, 0.9017], ["La", 0.6084, 0.1003, 0.7864], ["O", 0.8023, 0.0101, 0.9167], ["O", 0.5254, 0.8002, 0.92], ["O", 0.1927, 0.539, 0.8291], ["O", 0.1595, 0.9691, 0.9194], ["O", 0.4865, 0.967, 0.9629], ["O", 0.8347, 0.6592, 0.9647], ["O", 0.4167, 0.6657, 0.7915], ["Si", 0.7868, 0.0292, 0.843], ["O", 0.1763, 0.3671, 0.6449], ["O", 0.9435, 0.3006, 0.9177], ["O", 0.6443, 0.6931, 0.6909], ["O", 0.4923, 0.9949, 0.647], ["O", 0.2235, 0.3597, 0.7543], ["O", 0.5222, 0.5785, 0.7398], ["Si", 0.9528, 0.6981, 0.7381], ["Si", 0.4811, 0.0063, 0.6834], ["La", 0.7491, 0.0403, 0.7207], ["La", 0.4501, 0.4506, 0.7851], ["O", 0.3404, 0.0192, 0.6927], ["O", 0.9499, 0.2449, 0.6903], ["O", 0.9864, 0.4727, 0.9646], ["Si", 0.2719, 0.6628, 0.8026], ["O", 0.3111, 0.1564, 0.9638], ["O", 0.2011, 0.538, 0.6949], ["O", 0.8292, 0.1471, 0.6432], ["Si", 0.1682, 0.0916, 0.9426], ["O", 0.9931, 0.7343, 0.8222], ["O", 0.7989, 0.2308, 0.7561], ["La", 0.4402, 0.2767, 0.6856], ["O", 0.718, 0.6184, 0.792], ["O", 0.1511, 0.8304, 0.6442], ["O", 0.2996, 0.8252, 0.9181], ["Si", 0.478, 0.398, 0.8617], ["O", 0.3392, 0.6773, 0.9627], ["La", 0.4671, 0.0283, 0.8701], ["Si", 0.9336, 0.1202, 0.6667], ["O", 0.8275, 0.4385, 0.8119], ["O", 0.0172, 0.059, 0.6432], ["O", 0.8782, 0.1556, 0.8686], ["O", 0.8463, 0.1779, 0.9671], ["O", 0.1509, 0.2776, 0.8249], ["O", 0.0039, 0.6887, 0.911], ["Si", 0.6605, 0.6109, 0.7197], ["O", 0.167, 0.6074, 0.7739], ["O", 0.082, 0.8537, 0.7516], ["O", 0.3252, 0.1725, 0.6441], ["O", 0.881, 0.9807, 0.6884], ["O", 0.6628, 0.8222, 0.6421], ["Si", 0.1592, 0.8546, 0.8254], ["O", 0.0303, 0.5026, 0.6459], ["O", 0.2694, 0.1416, 0.7562], ["O", 0.7415, 0.7394, 0.9105], ["La", 0.3397, 0.4684, 0.9241], ["O", 0.9969, 0.1027, 0.7535], ["Si", 0.2387, 0.9813, 0.7662], ["O", 0.6653, 0.3291, 0.9639], ["La", 0.1225, 0.1245, 0.8686], ["O", 0.6064, 0.3504, 0.7768], ["O", 0.6196, 0.1623, 0.6949], ["O", 0.0244, 0.0173, 0.9638], ["La", 0.3563, 0.6819, 0.7336], ["O", 0.8266, 0.1047, 0.8103], ["La", 0.7358, 0.4976, 0.9284], ["Si", 0.1403, 0.8107, 0.928], ["O", 0.4924, 0.8819, 0.7021], ["O", 0.6655, 0.4697, 0.7089], ["La", 0.8394, 0.3986, 0.6866], ["O", 0.1538, 0.8137, 0.9639], ["O", 0.2845, 0.807, 0.8202], ["O", 0.4963, 0.4951, 0.9622], ["O", 0.3762, 0.2241, 0.8619], ["La", 0.0908, 0.9245, 0.6816], ["Si", 0.7602, 0.4942, 0.7847], ["Si", 0.1624, 0.1964, 0.7401], ["O", 0.1778, 0.9211, 0.8587], ["La", 0.8849, 0.7144, 0.8673], ["O", 0.8138, 0.6865, 0.6454], ["Si", 0.4171, 0.8249, 0.9417], ["Si", 0.7315, 0.3822, 0.8428], ["O", 0.8211, 0.4616, 0.8722], ["O", 0.8891, 0.5561, 0.7595], ["O", 0.2019, 0.3924, 0.8785], ["O", 0.3201, 0.6537, 0.6435], ["O", 0.1349, 0.3426, 0.9644], ["O", 0.4089, 0.4812, 0.8415]]}, "structure_after_r2scan": {"lattice_angstrom": [[9.228, 5.328, 0.0], [-9.228, 5.328, 0.0], [0.0, 0.0, 45.062]], "sites_fractional": [["Si", 0.0065, 0.5035, 0.6086], ["Si", 0.1664, 0.8356, 0.6085], ["Si", 0.0049, 0.0132, 0.607], ["Si", 0.1714, 0.34, 0.6078], ["Si", 0.3348, 0.6696, 0.607], ["Si", 0.334, 0.1693, 0.6083], ["Si", 0.5033, 0.5032, 0.607], ["Si", 0.6666, 0.8354, 0.6058], ["Si", 0.4988, 0.0011, 0.6101], ["Si", 0.6687, 0.3371, 0.6108], ["Si", 0.8352, 0.6741, 0.6082], ["Si", 0.8324, 0.1653, 0.6072], ["C", 0.168, 0.6695, 0.5938], ["C", 0.3345, 0.002, 0.5948], ["C", 0.1713, 0.1745, 0.5934], ["C", 0.3372, 0.5037, 0.5936], ["C", 0.5004, 0.8371, 0.5943], ["C", 0.503, 0.3361, 0.5949], ["C", 0.6684, 0.6688, 0.5927], ["C", 0.8338, 0.0015, 0.5931], ["C", 0.6663, 0.1689, 0.5957], ["C", 0.8379, 0.5053, 0.5965], ["C", 0.001, 0.8407, 0.5949], ["C", 0.0007, 0.3346, 0.5944], ["Si", 0.1666, 0.667, 0.5523], ["Si", 0.3338, 0.0002, 0.5529], ["Si", 0.1677, 0.1684, 0.552], ["Si", 0.334, 0.5001, 0.552], ["Si", 0.4995, 0.8341, 0.5523], ["Si", 0.5006, 0.3335, 0.5527], ["Si", 0.667, 0.6667, 0.5516], ["Si", 0.8334, 0.9999, 0.5517], ["Si", 0.6659, 0.1669, 0.5531], ["Si", 0.8343, 0.5008, 0.5532], ["Si", 0.9999, 0.8347, 0.5526], ["Si", 0.0001, 0.3335, 0.5524], ["C", 0.1667, 0.5, 0.5384], ["C", 0.3333, 0.8333, 0.5384], ["C", 0.1667, 1.0, 0.5384], ["C", 0.3333, 0.3333, 0.5384], ["C", 0.5, 0.6667, 0.5384], ["C", 0.5, 0.1667, 0.5384], ["C", 0.6667, 0.5, 0.5384], ["C", 0.8333, 0.8333, 0.5384], ["C", 0.6667, 1.0, 0.5384], ["C", 0.8333, 0.3333, 0.5384], ["C", 0.0, 0.6667, 0.5384], ["C", 0.0, 0.1667, 0.5384], ["Si", 0.1667, 0.5, 0.4964], ["Si", 0.3333, 0.8333, 0.4964], ["Si", 0.1667, 1.0, 0.4964], ["Si", 0.3333, 0.3333, 0.4964], ["Si", 0.5, 0.6667, 0.4964], ["Si", 0.5, 0.1667, 0.4964], ["Si", 0.6667, 0.5, 0.4964], ["Si", 0.8333, 0.8333, 0.4964], ["Si", 0.6667, 1.0, 0.4964], ["Si", 0.8333, 0.3333, 0.4964], ["Si", 0.0, 0.6667, 0.4964], ["Si", 0.0, 0.1667, 0.4964], ["C", 0.1667, 0.6667, 0.4824], ["C", 0.3333, 0.0, 0.4824], ["C", 0.1667, 0.1667, 0.4824], ["C", 0.3333, 0.5, 0.4824], ["C", 0.5, 0.8333, 0.4824], ["C", 0.5, 0.3333, 0.4824], ["C", 0.6667, 0.6667, 0.4824], ["C", 0.8333, 0.0, 0.4824], ["C", 0.6667, 0.1667, 0.4824], ["C", 0.8333, 0.5, 0.4824], ["C", 0.0, 0.8333, 0.4824], ["C", 0.0, 0.3333, 0.4824], ["Si", 0.1667, 0.6667, 0.4405], ["Si", 0.3333, 0.0, 0.4405], ["Si", 0.1667, 0.1667, 0.4405], ["Si", 0.3333, 0.5, 0.4405], ["Si", 0.5, 0.8333, 0.4405], ["Si", 0.5, 0.3333, 0.4405], ["Si", 0.6667, 0.6667, 0.4405], ["Si", 0.8333, 0.0, 0.4405], ["Si", 0.6667, 0.1667, 0.4405], ["Si", 0.8333, 0.5, 0.4405], ["Si", 0.0, 0.8333, 0.4405], ["Si", 0.0, 0.3333, 0.4405], ["C", 1.0, 0.5, 0.4267], ["C", 0.1667, 0.8333, 0.4267], ["C", 0.0, 0.0, 0.4267], ["C", 0.1667, 0.3333, 0.4267], ["C", 0.3333, 0.6667, 0.4267], ["C", 0.3333, 0.1667, 0.4267], ["C", 0.5, 0.5, 0.4267], ["C", 0.6667, 0.8333, 0.4267], ["C", 0.5, 1.0, 0.4267], ["C", 0.6667, 0.3333, 0.4267], ["C", 0.8333, 0.6667, 0.4267], ["C", 0.8333, 0.1667, 0.4267], ["Si", 1.0, 0.5, 0.3846], ["Si", 0.1667, 0.8333, 0.3846], ["Si", 0.0, 0.0, 0.3846], ["Si", 0.1667, 0.3333, 0.3846], ["Si", 0.3333, 0.6667, 0.3846], ["Si", 0.3333, 0.1667, 0.3846], ["Si", 0.5, 0.5, 0.3846], ["Si", 0.6667, 0.8333, 0.3846], ["Si", 0.5, 1.0, 0.3846], ["Si", 0.6667, 0.3333, 0.3846], ["Si", 0.8333, 0.6667, 0.3846], ["Si", 0.8333, 0.1667, 0.3846], ["C", 0.1667, 0.6667, 0.3706], ["C", 0.3333, 0.0, 0.3706], ["C", 0.1667, 0.1667, 0.3706], ["C", 0.3333, 0.5, 0.3706], ["C", 0.5, 0.8333, 0.3706], ["C", 0.5, 0.3333, 0.3706], ["C", 0.6667, 0.6667, 0.3706], ["C", 0.8333, 0.0, 0.3706], ["C", 0.6667, 0.1667, 0.3706], ["C", 0.8333, 0.5, 0.3706], ["C", 0.0, 0.8333, 0.3706], ["C", 0.0, 0.3333, 0.3706], ["H", 0.1667, 0.6667, 0.3469], ["H", 0.3333, 0.0, 0.3469], ["H", 0.1667, 0.1667, 0.3469], ["H", 0.3333, 0.5, 0.3469], ["H", 0.5, 0.8333, 0.3469], ["H", 0.5, 0.3333, 0.3469], ["H", 0.6667, 0.6667, 0.3469], ["H", 0.8333, 0.0, 0.3469], ["H", 0.6667, 0.1667, 0.3469], ["H", 0.8333, 0.5, 0.3469], ["H", 0.0, 0.8333, 0.3469], ["H", 0.0, 0.3333, 0.3469], ["Si", 0.9936, 0.4945, 0.0012], ["Si", 0.1605, 0.8266, 0.0001], ["Si", 0.0014, 0.9992, 0.0003], ["Si", 0.1605, 0.3324, 0.0014], ["Si", 0.3327, 0.6646, 0.0001], ["Si", 0.3306, 0.1636, 0.0002], ["Si", 0.4997, 0.4959, 0.998], ["Si", 0.6696, 0.829, 0.9996], ["Si", 0.4968, 0.9926, 0.9995], ["Si", 0.6637, 0.3286, 0.9993], ["Si", 0.8313, 0.6625, 0.9999], ["Si", 0.8295, 0.1616, 0.0028], ["C", 0.1644, 0.6622, 0.0134], ["C", 0.3305, 0.9952, 0.0129], ["C", 0.1658, 0.1674, 0.0141], ["C", 0.3318, 0.4976, 0.0127], ["C", 0.5006, 0.8293, 0.0136], ["C", 0.4971, 0.3295, 0.0133], ["C", 0.6641, 0.6622, 0.0137], ["C", 0.8333, 0.9961, 0.014], ["C", 0.6612, 0.1602, 0.0137], ["C", 0.8303, 0.4959, 0.0145], ["C", 0.9985, 0.8316, 0.014], ["C", 0.9962, 0.3306, 0.0159], ["Si", 0.166, 0.6657, 0.0558], ["Si", 0.333, 0.9993, 0.0555], ["Si", 0.1666, 0.1671, 0.056], ["Si", 0.3335, 0.4997, 0.0555], ["Si", 0.5004, 0.8325, 0.0557], ["Si", 0.4996, 0.333, 0.0554], ["Si", 0.6659, 0.6655, 0.0554], ["Si", 0.8334, 0.9987, 0.056], ["Si", 0.665, 0.1654, 0.0558], ["Si", 0.8326, 0.4992, 0.0559], ["Si", 0.9996, 0.833, 0.0558], ["Si", 0.9994, 0.3331, 0.0569], ["C", 0.1667, 0.5, 0.0697], ["C", 0.3333, 0.8333, 0.0697], ["C", 0.1667, 1.0, 0.0697], ["C", 0.3333, 0.3333, 0.0697], ["C", 0.5, 0.6667, 0.0697], ["C", 0.5, 0.1667, 0.0697], ["C", 0.6667, 0.5, 0.0697], ["C", 0.8333, 0.8333, 0.0697], ["C", 0.6667, 1.0, 0.0697], ["C", 0.8333, 0.3333, 0.0697], ["C", 0.0, 0.6667, 0.0697], ["C", 0.0, 0.1667, 0.0697], ["Si", 0.1667, 0.5, 0.1118], ["Si", 0.3333, 0.8333, 0.1118], ["Si", 0.1667, 1.0, 0.1118], ["Si", 0.3333, 0.3333, 0.1118], ["Si", 0.5, 0.6667, 0.1118], ["Si", 0.5, 0.1667, 0.1118], ["Si", 0.6667, 0.5, 0.1118], ["Si", 0.8333, 0.8333, 0.1118], ["Si", 0.6667, 1.0, 0.1118], ["Si", 0.8333, 0.3333, 0.1118], ["Si", 0.0, 0.6667, 0.1118], ["Si", 0.0, 0.1667, 0.1118], ["C", 0.1667, 0.6667, 0.1257], ["C", 0.3333, 0.0, 0.1257], ["C", 0.1667, 0.1667, 0.1257], ["C", 0.3333, 0.5, 0.1257], ["C", 0.5, 0.8333, 0.1257], ["C", 0.5, 0.3333, 0.1257], ["C", 0.6667, 0.6667, 0.1257], ["C", 0.8333, 0.0, 0.1257], ["C", 0.6667, 0.1667, 0.1257], ["C", 0.8333, 0.5, 0.1257], ["C", 0.0, 0.8333, 0.1257], ["C", 0.0, 0.3333, 0.1257], ["Si", 0.1667, 0.6667, 0.1676], ["Si", 0.3333, 0.0, 0.1676], ["Si", 0.1667, 0.1667, 0.1676], ["Si", 0.3333, 0.5, 0.1676], ["Si", 0.5, 0.8333, 0.1676], ["Si", 0.5, 0.3333, 0.1676], ["Si", 0.6667, 0.6667, 0.1676], ["Si", 0.8333, 0.0, 0.1676], ["Si", 0.6667, 0.1667, 0.1676], ["Si", 0.8333, 0.5, 0.1676], ["Si", 0.0, 0.8333, 0.1676], ["Si", 0.0, 0.3333, 0.1676], ["C", 1.0, 0.5, 0.1815], ["C", 0.1667, 0.8333, 0.1815], ["C", 0.0, 0.0, 0.1815], ["C", 0.1667, 0.3333, 0.1815], ["C", 0.3333, 0.6667, 0.1815], ["C", 0.3333, 0.1667, 0.1815], ["C", 0.5, 0.5, 0.1815], ["C", 0.6667, 0.8333, 0.1815], ["C", 0.5, 1.0, 0.1815], ["C", 0.6667, 0.3333, 0.1815], ["C", 0.8333, 0.6667, 0.1815], ["C", 0.8333, 0.1667, 0.1815], ["Si", 1.0, 0.5, 0.2235], ["Si", 0.1667, 0.8333, 0.2235], ["Si", 0.0, 0.0, 0.2235], ["Si", 0.1667, 0.3333, 0.2235], ["Si", 0.3333, 0.6667, 0.2235], ["Si", 0.3333, 0.1667, 0.2235], ["Si", 0.5, 0.5, 0.2235], ["Si", 0.6667, 0.8333, 0.2235], ["Si", 0.5, 1.0, 0.2235], ["Si", 0.6667, 0.3333, 0.2235], ["Si", 0.8333, 0.6667, 0.2235], ["Si", 0.8333, 0.1667, 0.2235], ["C", 0.1667, 0.6667, 0.2375], ["C", 0.3333, 0.0, 0.2375], ["C", 0.1667, 0.1667, 0.2375], ["C", 0.3333, 0.5, 0.2375], ["C", 0.5, 0.8333, 0.2375], ["C", 0.5, 0.3333, 0.2375], ["C", 0.6667, 0.6667, 0.2375], ["C", 0.8333, 0.0, 0.2375], ["C", 0.6667, 0.1667, 0.2375], ["C", 0.8333, 0.5, 0.2375], ["C", 0.0, 0.8333, 0.2375], ["C", 0.0, 0.3333, 0.2375], ["H", 0.1667, 0.6667, 0.2612], ["H", 0.3333, 0.0, 0.2612], ["H", 0.1667, 0.1667, 0.2612], ["H", 0.3333, 0.5, 0.2612], ["H", 0.5, 0.8333, 0.2612], ["H", 0.5, 0.3333, 0.2612], ["H", 0.6667, 0.6667, 0.2612], ["H", 0.8333, 0.0, 0.2612], ["H", 0.6667, 0.1667, 0.2612], ["H", 0.8333, 0.5, 0.2612], ["H", 0.0, 0.8333, 0.2612], ["H", 0.0, 0.3333, 0.2612], ["Si", 0.9756, 0.3199, 0.9523], ["O", 0.2099, 0.966, 0.8015], ["O", 0.6732, 0.3444, 0.6467], ["O", 0.8164, 0.7184, 0.7356], ["Si", 0.2228, 0.4016, 0.844], ["O", 0.5259, 0.5257, 0.6441], ["O", 0.6264, 0.1911, 0.8383], ["O", 0.6111, 0.4289, 0.8398], ["Si", 0.6976, 0.8396, 0.9274], ["Si", 0.1882, 0.5133, 0.66], ["Si", 0.813, 0.147, 0.9017], ["O", 0.8642, 0.9128, 0.8449], ["O", 0.3718, 0.9282, 0.7611], ["La", 0.8269, 0.8647, 0.7852], ["La", 0.0092, 0.3097, 0.7825], ["O", 0.1815, 0.2062, 0.9196], ["O", 0.6571, 0.8944, 0.7629], ["O", 0.6135, 0.931, 0.85], ["Si", 0.6634, 0.6802, 0.6562], ["O", 0.991, 0.6562, 0.7053], ["O", 0.1906, 0.1657, 0.7061], ["O", 0.6842, 0.8339, 0.9636], ["O", 0.5145, 0.4492, 0.8942], ["O", 0.6588, 0.1372, 0.9017], ["La", 0.608, 0.0844, 0.7864], ["O", 0.8079, 0.0051, 0.9169], ["O", 0.5264, 0.8027, 0.9195], ["O", 0.1796, 0.5063, 0.8262], ["O", 0.1544, 0.963, 0.9194], ["O", 0.4852, 0.9653, 0.9628], ["O", 0.8346, 0.6589, 0.9647], ["O", 0.4146, 0.6479, 0.7919], ["Si", 0.785, 0.013, 0.8438], ["O", 0.1776, 0.3655, 0.6446], ["O", 0.9447, 0.2957, 0.9174], ["O", 0.6479, 0.688, 0.6912], ["O", 0.4946, 0.9905, 0.6463], ["O", 0.2226, 0.3337, 0.7563], ["O", 0.5204, 0.5631, 0.7392], ["Si", 0.9514, 0.6805, 0.7379], ["Si", 0.4829, 0.9967, 0.6826], ["La", 0.7507, 0.0284, 0.7204], ["La", 0.4521, 0.4358, 0.7852], ["O", 0.3408, 0.0069, 0.6919], ["O", 0.9528, 0.237, 0.6905], ["O", 0.9846, 0.4691, 0.9642], ["Si", 0.2667, 0.6406, 0.8021], ["O", 0.3104, 0.1517, 0.9637], ["O", 0.2075, 0.5347, 0.6947], ["O", 0.8333, 0.1466, 0.6432], ["Si", 0.1664, 0.0867, 0.9429], ["O", 0.9891, 0.7232, 0.8216], ["O", 0.8008, 0.2138, 0.7568], ["La", 0.4386, 0.2644, 0.6859], ["O", 0.7174, 0.6011, 0.7913], ["O", 0.1494, 0.826, 0.6438], ["O", 0.2975, 0.8207, 0.9184], ["Si", 0.4715, 0.3801, 0.8615], ["O", 0.3395, 0.6748, 0.9625], ["La", 0.467, 0.0106, 0.8711], ["Si", 0.9353, 0.1144, 0.6664], ["O", 0.8244, 0.4221, 0.8118], ["O", 0.0198, 0.0558, 0.643], ["O", 0.8768, 0.1448, 0.8684], ["O", 0.8454, 0.1757, 0.9668], ["O", 0.1373, 0.2471, 0.8271], ["O", 0.0019, 0.6818, 0.911], ["Si", 0.6603, 0.5996, 0.7194], ["O", 0.1669, 0.5906, 0.7726], ["O", 0.0829, 0.8335, 0.7515], ["O", 0.3264, 0.1714, 0.6439], ["O", 0.8799, 0.9718, 0.6873], ["O", 0.6614, 0.8184, 0.6421], ["Si", 0.1577, 0.8357, 0.8258], ["O", 0.0318, 0.5001, 0.6459], ["O", 0.2708, 0.1169, 0.7555], ["O", 0.7365, 0.7319, 0.9107], ["La", 0.3372, 0.4624, 0.9236], ["O", 0.9954, 0.0776, 0.7538], ["Si", 0.2403, 0.9576, 0.766], ["O", 0.6631, 0.3255, 0.9639], ["La", 0.119, 0.1041, 0.8702], ["O", 0.6059, 0.3326, 0.7759], ["O", 0.621, 0.1519, 0.6945], ["O", 0.0228, 0.014, 0.9639], ["La", 0.364, 0.6799, 0.7344], ["O", 0.8196, 0.0821, 0.8104], ["La", 0.7301, 0.4951, 0.9293], ["Si", 0.1376, 0.8052, 0.9281], ["O", 0.4964, 0.8721, 0.7006], ["O", 0.6647, 0.4595, 0.7078], ["La", 0.8383, 0.3876, 0.6858], ["O", 0.1515, 0.8103, 0.9639], ["O", 0.2757, 0.7786, 0.8212], ["O", 0.4958, 0.4917, 0.9618], ["O", 0.3721, 0.2063, 0.8634], ["La", 0.0876, 0.9115, 0.6817], ["Si", 0.7591, 0.4761, 0.7841], ["Si", 0.1622, 0.1732, 0.7412], ["O", 0.1746, 0.9023, 0.859], ["La", 0.8816, 0.6993, 0.8668], ["O", 0.8147, 0.6858, 0.6452], ["Si", 0.4171, 0.823, 0.942], ["Si", 0.7241, 0.3639, 0.8424], ["O", 0.8108, 0.4472, 0.8718], ["O", 0.8872, 0.5375, 0.7588], ["O", 0.201, 0.3864, 0.8789], ["O", 0.3203, 0.6521, 0.6431], ["O", 0.1346, 0.3404, 0.9641], ["O", 0.3978, 0.4555, 0.8402]]}, "definitions": "The barrier for holes is the channel's valence edge less the insulator's, and that for electrons is the insulator's conduction edge less the channel's. By our own rule, the glass's valence edge passes over one filled level for every 20 anions, which in oxides usually puts it 0.2 to 0.7 eV under the highest, and with nitrogen can put it further. Its conduction edge passes over up to as many empty levels that are spread over fewer than ten atoms.", "run_times": ["r²SCAN and HSE06 on the channel's crystal (8 atoms): 8 s on 16 vCPUs (Intel Xeon).", "melt, quench and vibrations of the glass with PET-MAD, 6 runs (112 atoms): 1,949 to 2,708 s each on 4 vCPUs (AMD EPYC).", "r²SCAN relaxation of the glass in the DFT code, 6 runs (112 atoms): 209 to 543 s each on 16 vCPUs (AMD EPYC).", "levels of the glass in the DFT code, once with HSE06 and twice with dielectric-dependent PBE0, 6 runs (112 atoms): 307 to 638 s each on 16 vCPUs (AMD EPYC).", "melt and quench of the insulator on the channel with PET-MAD, 10 runs (278 atoms): 649 to 1,363 s each on 16 vCPUs (AMD EPYC, Intel Xeon).", "r²SCAN relaxation of the stack in the DFT code, 10 runs (374 atoms): 213 to 959 s each on 16 vCPUs (AMD EPYC, Intel Xeon)."]}